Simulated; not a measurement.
{"molecule": "GeCl4(py)", "what": "The cross section and rate for the ionisation of tetrachloro(pyridine)germanium by electrons, with its polarisability, in the gas", "formula": "C5H5Cl4GeN", "ligands": {"py": "pyridine"}, "about": "Each species is calculated as one molecule in vacuum, in its lowest form found. Molecules are chosen to fill series, and some have never been made.", "series": ["The ions of MCl4(py), in the gas", "The ions of GeCl4L (L neutral), in the gas"], "method": {"structure": "The lowest form found of the neutral, a singlet, from starts that the learned potential OrbMol-v2 proposed. It was relaxed in ωB97X-D3(BJ), in PySCF.", "cross_section": "The binary-encounter-Bethe (BEB) model of Kim and Rudd (Phys. Rev. A 50, 3954), a formula with no fitted constant, on the binding and kinetic energies of Hartree–Fock orbitals from PySCF 2.15.1. Those are in def2-TZVP. The level with the largest share (98%) of the orbital that ωB97X-D3(BJ)'s ion lacks is moved to ωB97M-V's vertical ionisation energy, as is any that lies above that, and the others keep Hartree–Fock's energies, which are often too deep. The rates depend strongly on those levels, so they're rougher than the peak. It's the total over all the ions that a collision gives, but leaves out excitation followed by autoionisation. Orbitals of like energies are listed together. Atoms beyond Ne have that basis uncontracted, and SBKJC core potentials, after Huo and Kim (Chem. Phys. Lett. 319, 576). Ionisation from those cores is left out.", "on_G₀W₀'s_levels": "The same sum, on ωB97X-D3(BJ)'s orbitals in that basis, with their binding energies from PySCF's G₀W₀ (density-fitted, by analytic continuation), and with no level moved. Each estimates a band of the photoelectron spectrum, without spin–orbit coupling, though beyond about 20 eV a real band often breaks up into satellites. Levels that DFT puts deeper than 40 eV only keep DFT's energies, and are marked so. A level's make-up is Löwdin's, in the free atoms' orbitals.", "dipole_and_polarisability": "ωB97M-V without its VV10 term, in PySCF, with all electrons in x2c-TZVPPall and diffuse functions. The polarisability is the electronic part alone, from the dipole in small static fields."}, "checks_against_measurements": ["On 13 measured peak cross sections of main-group molecules (etchants, CO2 and halides of Si, Ga, Ge and Sn), BEB on Hartree–Fock's levels is off by a mean of 1.54 Å² (20.6%), and it misses the limits that were set beforehand (20% in values, 50% in their differences, and 85% of those with the right sign). Its mean signed error is -9.8%, and its largest is 3.71 Å². Its differences between related molecules are 38% off, and 10 of the 11 that are clearly not zero have the right sign. On those 13, BEB on G₀W₀'s levels is off by 22.7%, and misses the limits too. On 7 more (alcohols, oxides of nitrogen and C2H2), which are too few to judge, the two are off by 12.5% and 20.6%, or 16.1% and 19.5% with a rough value for SiMe4.", "The rates, and the cross sections away from the peak, aren't checked.", "On 240 measured photoelectron bands up to 20 eV, of 50 small closed-shell molecules with no metal (matched in order), G₀W₀ is off by a mean of 0.24 eV (1.6%) and at most 1.0 eV, which passes the limit of 3% that was set beforehand. On 58 measured first bands of closed shells, many with heavy atoms, G₀W₀ is off by a mean of 0.15 eV (1.3%) and at most 0.5 eV, which passes the limit of 3% that was set beforehand. Radicals' aren't checked.", "On 16 measured polarisabilities (of hydrides, halides, three metallocenes and OsO4), ωB97M-V is off by a mean of 0.31 Å³ (3.6%), which passes the limit of 6% that was set beforehand, as do its trends. It had no case like this one, so this counts as unchecked."], "vertical_ionisation_energy_eV": {"ωB97M-V": 10.25, "PBE0-D3(BJ)": 9.78, "r²SCAN-D4": 9.46, "B2GP-PLYP-D3(BJ)": 10.35}, "Hartree–Fock_orbitals_[binding_eV,kinetic_eV,electrons]": [[10.3, 28.9, 2, "moved to the ionisation energy"], [11.3, 31.6, 2], [11.7, 25.4, 4], [12.2, 25.4, 2], [12.4, 40.6, 2], [12.6, 24.1, 2], [13.1, 23.6, 6], [13.3, 22.5, 2], [14.6, 28.6, 2], [15.1, 35.8, 2], [15.2, 20.6, 2], [15.2, 22.7, 2], [16.1, 28.4, 2], [17.1, 33.1, 4], [18.5, 33.1, 2], [19.1, 42.1, 2], [19.4, 20.5, 2], [20.8, 26.4, 2], [24.3, 42.1, 4], [28.6, 15.0, 2], [29.1, 42.3, 2], [29.6, 14.5, 2], [29.7, 16.1, 2], [30.5, 36.5, 2], [30.9, 19.9, 2], [35.6, 49.1, 2], [307.3, 435.9, 10], [425.1, 601.9, 2]], "BEB_cross_section_Å²": {"12 eV": 0.362, "15 eV": 2.94, "20 eV": 8.76, "30 eV": 17.2, "50 eV": 24.5, "70 eV": 26.0, "100 eV": 25.3, "200 eV": 19.9, "500 eV": 11.6, "1000 eV": 6.99}, "its_peak": {"eV": 74, "Å²": 26.0}, "BEB_rate_coefficient_for_Maxwellian_electrons_m³_per_s": {"kT = 2 eV": {"value": 4.1e-16, "with_the_methods'_highest_and_lowest_ionisation_energies": [4.1e-16, 4.8e-16]}, "kT = 3 eV": {"value": 4.1e-15, "with_the_methods'_highest_and_lowest_ionisation_energies": [4e-15, 4.4e-15]}, "kT = 5 eV": {"value": 3e-14, "with_the_methods'_highest_and_lowest_ionisation_energies": [3e-14, 3.2e-14]}, "kT = 10 eV": {"value": 1.7e-13, "with_the_methods'_highest_and_lowest_ionisation_energies": [1.7e-13, 1.7e-13]}}, "on_G₀W₀'s_levels": {"G₀W₀_levels_[binding_eV,kinetic_eV,electrons,make-up]": [[10.4, 29.5, 2, "53% C 2p, 45% Cl 3p"], [10.8, 26.7, 4, "75% Cl 3p, 22% C 2p"], [11.1, 37.2, 2, "57% Cl 3p, 26% N 2p"], [11.2, 32.5, 2, "48% C 2p, 29% Cl 3p"], [11.3, 31.4, 2, "76% Cl 3p"], [11.7, 24.3, 2, "99% Cl 3p"], [12.1, 23.7, 6, "96% Cl 3p"], [12.3, 23.7, 2, "71% Cl 3p, 23% C 2p"], [13.5, 28.3, 2, "45% Cl 3p, 26% C 2p"], [13.9, 38.2, 2, "59% C 2p, 28% H 1s"], [14.1, 20.6, 4, "75% Cl 3p"], [14.7, 30.0, 2, "58% C 2p, 33% N 2p"], [15.3, 33.6, 2, "40% C 2p"], [15.7, 33.4, 2, "70% C 2p, 24% H 1s"], [16.9, 34.9, 2, "43% C 2p, 36% H 1s"], [17.1, 42.6, 2, "74% C 2p"], [17.7, 19.8, 2, "37% Cl 3p, 23% Ge 4s"], [18.7, 25.7, 2, "42% C 2p"], [21.4, 42.9, 4, "42% C 2p, 29% C 2s"], [24.1, 15.2, 2, "89% Cl 3s"], [25.0, 14.6, 2, "85% Cl 3s"], [25.0, 43.3, 2, "56% C 2s"], [25.1, 16.2, 2, "79% Cl 3s"], [26.0, 42.2, 2, "48% C 2s, 22% C 2p"], [26.1, 15.1, 2, "64% Cl 3s"], [30.1, 49.7, 2, "38% N 2s, 33% C 2s"], [281.2, 435.4, 10, "99% C 1s", "DFT's"], [393.8, 601.3, 2, "100% N 1s", "DFT's"]], "BEB_cross_section_Å²": {"12 eV": 0.754, "15 eV": 4.45, "20 eV": 11.4, "30 eV": 21.0, "50 eV": 28.7, "70 eV": 30.0, "100 eV": 28.8, "200 eV": 22.4, "500 eV": 12.9, "1000 eV": 7.75}, "its_peak": {"eV": 70, "Å²": 30.0}, "BEB_rate_coefficient_for_Maxwellian_electrons_m³_per_s": {"kT = 2 eV": 6.2e-16, "kT = 3 eV": 5.7e-15, "kT = 5 eV": 4e-14, "kT = 10 eV": 2.1e-13}, "agreement": "Its first level, at 10.43 eV, is 2% above ωB97M-V's vertical ionisation energy without its spin–orbit shift. Its peak is 15% above that on Hartree–Fock's levels, and its rate at kT = 3 eV is 41% above theirs."}, "in_ωB97M-V": {"dipole_moment_D": 7.26, "mean_polarisability_Å³": 22.4}, "atoms_in_ωB97X-D3(BJ)_Å": "Ge 0.000 0.000 0.000; Cl 0.640 1.524 1.411; Cl -0.756 -1.393 1.440; Cl -1.406 1.201 -1.072; Cl 1.910 -0.341 -0.906; C 0.013 -2.905 -1.305; C -0.236 -4.029 -2.081; C -1.192 -3.945 -3.095; C -1.854 -2.736 -3.287; C -1.539 -1.659 -2.460; N -0.625 -1.743 -1.491; H 0.751 -2.929 -0.501; H 0.312 -4.954 -1.889; H -1.414 -4.810 -3.725; H -2.610 -2.616 -4.065; H -2.034 -0.694 -2.574", "run_times": ["ωB97X-D3(BJ) relaxations of a neutral species, with its vibrations, and its single points in four functionals and with spin–orbit coupling, and its ions at that structure, its Hartree–Fock orbitals and its dipole in small fields, in PySCF (16 atoms): 993 s on 16 vCPUs (AMD EPYC).", "ωB97X-D3(BJ) single points of a neutral and its cation, with the neutral's Hartree–Fock orbitals and G0W0 levels, in PySCF (16 atoms): 293 s on 16 vCPUs (Intel Xeon)."]}